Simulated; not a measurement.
{"fragment": "Rh(C2H4)2Cp", "formula": "RhC9H13", "covered_by": "H*, 20 in the cell, or 12.7 a nm²", "abbreviations": {"Cp": "cyclopentadienyl, C5H5"}, "face": "Rh(111)", "about": "Part of a network of reactions for the thermal atomic layer deposition of Rh on itself. The slab was cut from the crystal at rev-vdW-DF2's lattice (a = 3.811 Å), and is 6.6 Å thick, with its lowest 50% of atoms held. In rev-vdW-DF2's tests of this slab with Cl, CO and an adatom, a finer k-mesh than the energies' moved an energy of adsorption by up to 0.01 eV (0.6%), a wider cell (where the site was the same) by 0.04 eV (2.1%), and more held layers by 0.06 eV (3.0%), where the percentages are of those energies' mean size. The clean slab has no moment in rev-vdW-DF2, but r²SCAN+rVV10 has a magnetic state that is 3 meV an atom lower, which isn't used.", "method": "Plane-wave PAW DFT in our DFT code. rev-vdW-DF2 made the structures and vibrations, from starts that learned potentials proposed, and r²SCAN+rVV10, optB88-vdW and RPBE are single points on those structures. optB88-vdW is close kin to rev-vdW-DF2, so their agreement shows little. RPBE has no dispersion, so it binds large fragments too weakly, to the slab and to each other. A star marks what is adsorbed. Energies are electronic, with no zero-point energy unless they say so. PET-MAD ran with D3 dispersion. The slab is Rh100, with its lowest 50 atoms held, in a cell of 1.57 nm² by 27.5 Å, with a dipole correction. Its k-mesh is 2×2 shifted for structures and 3×3 for energies, which are extrapolated from a Gaussian smearing of 0.2 eV. Each energy had a search for lower electronic states. rev-vdW-DF2's also tested for a magnet, and the other methods have spin only where it found one. In a bond or a structure the slab's atoms are marked (s) and the layer's (l), and z is from the slab's highest atom under the layer alone. Atoms count as bonded within 1.22 times the sum of their covalent radii plus 0.1 Å, and hollows of different stacking aren't told apart. Wavenumbers are with the slab held still, so by the reduced mass the stretch of a bond to one of its atoms is too low, by up to about half where that atom is much the lighter. The layer is held still too, so the stretch of a heavy atom's bond to one of its light atoms can be several times too low. The layer's copies are spectators, and whatever the equation names is added to them. Every structure has that same count, which stay whole on the slab but are arranged anew, and its energy is taken against the layer alone, as its own search arranged it, which needn't be the lowest way. What is added can squeeze the spectators into the rest of a small cell, which can cost more than on a wide face at this coverage. Only a metal atom that is added, bare or in a complex, may bond to spectators, and not if one of its ligands is their like. Any other bond to one counts as another species, and so as another step. Whether such a layer would form, or last at a process's temperature, isn't tested here.", "the_layer_alone_in_rev-vdW-DF2": {"copies_by_their_bonds": {"H to 3 Rh": 20}}, "known_errors": ["Against 9 binding energies of H, O and small molecules on Ru, Rh and Ir, derived from measurements, the mean absolute error was 0.33 eV (29% of the mean size) in rev-vdW-DF2, 0.49 (43%) in r²SCAN+rVV10, 0.33 (29%) in optB88-vdW and 0.29 (25%) in RPBE. In rev-vdW-DF2, all of them were too strong. RPBE's error is mostly that of NH₃ and two alkanes, which it binds too weakly or not at all. In rev-vdW-DF2, 7 differences between them of over 0.2 eV (0.61 on average) were 25% off, and 100% had the right sign. So rev-vdW-DF2 missed our pass mark (0.2 eV and 25%, with differences under 50% off and 85% right in sign). Trends between faces are barely tested. No measured case had a halogen, a precursor or a large ligand, or was on Mo or a compound.", "In all 26 whole reactions that were checked against tabulated enthalpies (of metal halides, carbonyls and RuO₄), all four methods put the way from the gaseous precursor to the film too far uphill, by a mean 1.6 to 1.9 eV a molecule (47% to 57% of the mean size). Their spread doesn't show this error, and how it's shared among the steps is unknown.", "That check is of clean faces. Among spectators only two values were checked, water's binding among O on Ru and CO's barrier to burning among O on Rh (with 0.44 of a layer, against the measured 0.5), and the mean absolute error was 0.18 eV (20% of the mean size) in rev-vdW-DF2, 0.33 (37%) in r²SCAN+rVV10, 0.18 (21%) in optB88-vdW and 0.27 (30%) in RPBE. These are too few for a pass.", "A lower arrangement may exist. A fragment that is no step's reactant has seldom had such a start.", "Of 161 random states and tops on covered faces, a search twice as long from another seed found one lower by over 0.1 eV for 29 (18%), by 1.12 eV at most, and only a higher one for 25. It found one for 1 of the 2 that had none.", "In 14 random cases with no spin in the narrower cells, VASP's r²SCAN+rVV10 gave the saddles' heights over their two ends within 0.008 eV of this program's on average (1.0% of their mean size), and 0.04 eV at worst."], "search": "The learned potential PET-MAD relaxed 56 starts, and then 32 changes to the lowest. The starts brought the free molecule down onto the layer or into a hole in it, or took its poses from the clean face, so a lower form may lie behind a barrier. Another learned potential relaxed the lowest again. DFT relaxed 5 of the proposed structures.", "reaction": "Rh(C2H4)2Cp(g) → Rh(C2H4)2(Cp)*", "its_energy_eV": {"covered": {"rev-vdW-DF2": -1.07, "r²SCAN+rVV10": -1.42, "optB88-vdW": -1.1, "RPBE": 0.62, "range": "2.04 eV, 194% of their mean size (0.35 eV without RPBE)", "signs": "differ, but only by RPBE's"}, "clean": {"rev-vdW-DF2": -1.41, "r²SCAN+rVV10": -1.77, "optB88-vdW": -1.38, "RPBE": 0.27}}, "rise_from_the_clean_face_eV": {"rev-vdW-DF2": 0.34, "r²SCAN+rVV10": 0.36, "optB88-vdW": 0.28, "RPBE": 0.35, "range": "0.08 eV, 24% of their mean size (0.08 eV without RPBE)", "signs": "agree"}, "in_rev-vdW-DF2": {"bonded": "C to 1 Rh (×3)", "bonded_on_the_clean_face": "C to 1 Rh (×5)", "bonds_to_the_slab_Å": {"C16–Rh(s)": [2.22], "C18–Rh(s)": [2.29], "C22–Rh(s)": [2.34]}, "own_bonds_Å": {"Rh1–C2": 2.16, "Rh1–C5": 2.13, "C2–C5": 1.41, "Rh1–C8": 2.15, "Rh1–C11": 2.15, "C8–C11": 1.41, "Rh1–C14": 2.22, "Rh1–C16": 2.47, "C14–C16": 1.46, "Rh1–C18": 2.44, "C16–C18": 1.47, "Rh1–C20": 2.2, "C18–C20": 1.46, "Rh1–C22": 2.31, "C14–C22": 1.45, "C20–C22": 1.45}, "bader_charge_e": 0.17, "bader_charges_e": {"Rh1": 0.48, "C2": -0.09, "C5": -0.08, "C8": -0.09, "C11": -0.09, "C14": -0.13, "C16": -0.12, "C18": -0.11, "C20": -0.13, "C22": -0.13}, "work_function_eV": {"the_layer_alone": 5.44, "with_it": 4.37}, "wavenumbers_cm-1": "33 39 43 74 78 84 100 116 135 171 181 214 232 301 303 369 391 448 456 473 498 655 677 731 742 758 797 800 804 817 850 856 894 903 922 937 939 943 950 958 1005 1011 1014 1183 1185 1209 1212 1215 1256 1277 1331 1336 1422 1425 1490 1498 3015 3017 3026 3027 3070 3085 3087 3100 3107 3108 3110 3113 3117", "to_the_nearest_spectators_Å": ["H15–H(l) 2.37", "H21–H(l) 2.50", "H15–H(l) 2.58"], "structure_Å": "Rh1 0.00 0.00 4.28; C2 -1.46 -1.04 5.48; H3 -2.14 -1.56 4.81; H4 -1.94 -0.38 6.20; C5 -0.17 -1.55 5.72; H6 0.36 -1.29 6.64; H7 0.14 -2.50 5.27; C8 0.08 1.51 5.80; H9 -0.28 2.45 5.39; H10 -0.43 1.19 6.71; C11 1.38 1.06 5.53; H12 1.89 0.38 6.21; H13 2.05 1.66 4.90; C14 0.90 0.76 2.40; H15 1.75 1.43 2.47; C16 -0.48 1.18 2.16; H17 -0.87 2.15 2.48; C18 -1.30 -0.05 2.21; H19 -2.34 -0.04 2.54; C20 -0.38 -1.16 2.45; H21 -0.68 -2.21 2.55; C22 0.98 -0.69 2.31; H23 1.87 -1.28 2.50; Rh(s) -0.32 1.58 -0.02; Rh(s) -1.63 -0.72 0.05; Rh(s) 1.04 -0.77 -0.03; H(l) 2.35 3.13 0.93; H(l) -1.66 -3.85 0.95; H(l) 3.72 0.77 0.94"}, "run_times": ["a search for a fragment's layers with the learned potential PET-MAD (137 atoms): 1,607 s on 16 vCPUs (AMD EPYC).", "anneals by molecular dynamics, and relaxations with a learned potential, and not DFT (120 atoms): 125 s on one shared H100.", "relaxations with a learned potential, and not DFT, 2 runs (120 to 143 atoms): 1 to 3 s each on one shared H100.", "rev-vdW-DF2 relaxation of a slab in our DFT code, 9 runs (120 to 143 atoms): 61 to 2,563 s each on 16 vCPUs (AMD EPYC, Intel Xeon).", "rev-vdW-DF2 single point on a slab in our DFT code, with a search for lower electronic states, 5 runs (120 to 143 atoms): 51 to 3,029 s each on 16 vCPUs (AMD EPYC, Intel Xeon).", "a search for a fragment's poses with the learned potential PET-MAD (123 atoms): 1,338 s on 16 vCPUs (AMD EPYC).", "a search for a fragment's poses among spectators with the learned potential PET-MAD (143 atoms): 1,016 s on 16 vCPUs (Intel Xeon).", "r²SCAN+rVV10 single point on a slab in our DFT code, with a search for lower electronic states, 2 runs (120 to 143 atoms): 568 to 747 s each on 16 vCPUs (Intel Xeon).", "optB88-vdW single point on a slab in our DFT code, with a search for lower electronic states, 2 runs (120 to 143 atoms): 106 to 215 s each on 16 vCPUs (AMD EPYC).", "RPBE single point on a slab in our DFT code, with a search for lower electronic states, 2 runs (120 to 143 atoms): 122 to 1,019 s each on 16 vCPUs (AMD EPYC, Intel Xeon).", "rev-vdW-DF2 force constants of an adsorbate by finite differences in our DFT code, 4 runs (143 atoms): 1,618 to 2,941 s each on 16 vCPUs (AMD EPYC, Intel Xeon)."]}